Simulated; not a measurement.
{"material": "amorphous Sn₇₃Si₂₇ oxide", "family": "amorphous oxide semiconductors", "design": {"base": "Sn", "second": "Si", "second_percent": 27, "third": null, "third_percent": 0, "fourth": null, "fourth_percent": 0}, "nominal_atomic_percent": {"O": 66.67, "Si": 9.0, "Sn": 24.33}, "method": "One cell of this glass, which learned potentials quenched from the melt and DFT then relaxed. One cell's values scatter about the glass's. Springs kept the hot anions from pairing. So fast a quench leaves more disorder than a real glass has, and the composition may really crystallise or unmix. VASP then calculated the cells in r²SCAN+rVV10 at one k-point, without spin. A cell counts as relaxed if no force is over 0.15 eV/Å. A learned potential proposes how the ions follow a strain or a field, and directions in which it slides are pinned. That can leave one cell's modulus a fifth too high. The moduli are Voigt's averages, an upper bound. Neighbours are counted within 1.32 times the cation's usual distance to its three nearest anions, and their means are over the cations. The mean bond length averages each kind of bond's median. The formation energy is from the elements' crystals and molecules, whose runs had their own cutoff and k-meshes, with no correction. The electrons' responses are plain r²SCAN's. The spectrum is of independent electrons on a finer mesh, with the empty bands raised by HSE06's shift. Tauc's line is fitted where α is 30,000 to 200,000 per cm, and no gap is given where it ends well below the cells' lowest transitions. The index is at 633 nm, from ε∞ in a finite field, with that spectrum's dispersion.", "check_against_measurements": {"summary": "Against measurements on dense films and bulk glasses of oxides and oxynitrides, this method's mean error, and its root-mean-square error in a change, were: density 1% low and 5% (45 cases); Young's modulus 18% low and 21% (29 cases); index 1% high and 3% (34 cases); dielectric constant κ 3% low and 37% (76 cases); Tauc gap 13% low and 23% (31 cases, and 1 with no value). Over amorphous materials of all sorts, they were 1% high and 2% for 50 bond lengths, and 1% high and 13% for 53 coordination numbers. No formation energy or thermal conductivity was compared.", "properties": {"density": {"bar": "met", "least_change_taken_as_resolved": "12%"}, "Young's modulus": {"bar": "missed, with an error in a change of 21% (23% among films), against a bar of 11% and 64% for predicting no change", "least_change_taken_as_resolved": "26%"}, "refractive index": {"bar": "missed, with an error in a change of 4.1% among films, against a bar of 3.5% and 19% for predicting no change", "least_change_taken_as_resolved": "7%"}, "dielectric constant κ": {"bar": "missed, with an error in a change of 37% (45% among films), against a bar of 15% and 90% for predicting no change", "least_change_taken_as_resolved": "57%"}, "mean bond length": {"bar": "missed, with an error in a change of 2.7% among films, against a bar of 2% and 22% for predicting no change", "least_change_taken_as_resolved": "4%"}, "mean coordination number": {"bar": "missed, with an error in a change of 13% (15% among films), against a bar of 10% and 69% for predicting no change", "least_change_taken_as_resolved": "17%"}}}, "atoms_in_the_cell": {"O": 66, "Si": 9, "Sn": 24}, "density_g_per_cm3": 5.289, "youngs_modulus_gpa": 92.749, "mean_coordination": 5.212, "mean_bond_length_angstrom": 1.968, "formation_energy_ev_per_atom": -2.015, "bulk_modulus_gpa": 74.206, "shear_modulus_gpa": 35.902, "failures": [], "structure_from_the_learned_potential": {"cubic_cell_side_angstrom": 10.921, "positions_angstrom": {"O": [[1.331, 3.103, 2.139], [0.55, 9.566, 3.664], [9.168, 7.568, 4.797], [2.973, 2.533, 8.54], [5.436, 1.486, 9.462], [1.659, 7.844, 9.128], [5.616, 1.606, 3.792], [8.623, 1.498, 3.078], [0.189, 6.242, 2.092], [0.048, 9.399, 7.438], [9.38, 9.382, 2.259], [9.644, 5.484, 0.099], [7.931, 7.956, 0.389], [2.365, 4.889, 4.046], [6.154, 8.085, 8.751], [7.439, 4.024, 3.869], [10.086, 3.071, 7.692], [3.08, 5.098, 0.901], [8.388, 7.89, 7.122], [0.806, 0.926, 6.95], [8.65, 0.704, 7.953], [4.681, 2.43, 1.435], [5.246, 7.602, 0.77], [5.825, 5.734, 7.199], [1.715, 2.226, 10.719], [5.809, 3.201, 6.716], [5.838, 8.58, 5.986], [3.831, 8.114, 7.748], [3.06, 9.412, 10.775], [5.298, 10.281, 7.844], [10.8, 1.755, 4.419], [3.708, 9.972, 3.32], [2.312, 0.587, 1.752], [7.798, 3.196, 8.568], [5.916, 8.621, 3.089], [6.651, 5.662, 9.901], [1.763, 3.618, 6.09], [5.174, 10.734, 1.306], [7.162, 2.781, 1.05], [3.458, 5.99, 9.441], [2.163, 10.422, 8.648], [5.934, 5.331, 1.731], [10.646, 6.429, 6.674], [8.098, 0.38, 0.395], [0.325, 9.586, 10.676], [0.98, 4.282, 9.048], [4.925, 4.129, 4.347], [8.957, 5.861, 8.52], [3.889, 7.552, 4.576], [8.744, 6.436, 2.466], [6.363, 6.582, 4.253], [9.026, 10.345, 5.264], [2.425, 6.095, 7.086], [10.743, 0.978, 1.519], [4.758, 3.925, 10.036], [2.266, 9.735, 6.042], [2.58, 7.869, 2.216], [8.802, 9.162, 9.22], [8.29, 2.406, 5.934], [8.369, 5.32, 5.943], [9.845, 2.661, 10.387], [3.026, 1.965, 4.13], [1.157, 7.159, 4.295], [10.74, 4.407, 4.521], [3.675, 1.087, 6.483], [9.558, 3.87, 2.213]], "Si": [[5.459, 7.915, 4.564], [2.819, 7.013, 8.318], [1.293, 1.721, 1.266], [9.726, 5.382, 1.664], [1.3, 10.334, 7.158], [5.31, 8.709, 7.554], [9.138, 6.725, 6.197], [8.637, 2.238, 7.483], [1.712, 9.272, 9.906]], "Sn": [[4.9, 5.795, 10.9], [4.005, 0.953, 2.683], [4.078, 9.037, 1.499], [6.151, 1.213, 0.291], [9.959, 0.057, 3.657], [6.897, 7.149, 2.073], [5.965, 3.466, 2.646], [1.146, 2.679, 7.706], [7.846, 7.31, 9.25], [9.784, 4.333, 9.388], [2.371, 8.838, 4.317], [1.379, 3.052, 4.121], [9.083, 2.105, 1.157], [9.166, 3.142, 4.334], [9.242, 9.599, 0.195], [1.171, 5.602, 5.695], [2.165, 5.972, 2.46], [10.334, 7.853, 3.314], [4.591, 2.378, 5.39], [2.686, 3.867, 10.118], [4.008, 0.711, 8.357], [9.07, 9.83, 7.185], [6.466, 4.972, 5.477], [6.082, 4.237, 8.477]]}}, "structure_relaxed_by_dft": {"cubic_cell_side_angstrom": 10.929, "positions_angstrom": {"O": [[1.333, 3.112, 2.137], [0.548, 9.582, 3.672], [9.202, 7.563, 4.831], [2.983, 2.529, 8.536], [5.436, 1.486, 9.473], [1.661, 7.837, 9.146], [5.62, 1.609, 3.795], [8.627, 1.505, 3.077], [0.192, 6.256, 2.092], [0.035, 9.403, 7.434], [9.385, 9.382, 2.263], [9.653, 5.501, 0.095], [7.924, 7.959, 0.398], [2.372, 4.895, 4.042], [6.146, 8.073, 8.77], [7.445, 4.033, 3.867], [10.095, 3.069, 7.706], [3.087, 5.101, 0.895], [8.392, 7.889, 7.137], [0.807, 0.931, 6.952], [8.644, 0.702, 7.948], [4.678, 2.437, 1.433], [5.23, 7.603, 0.784], [5.826, 5.741, 7.205], [1.739, 2.223, 10.723], [5.813, 3.199, 6.725], [5.842, 8.585, 6.0], [3.824, 8.129, 7.758], [3.061, 9.43, 10.775], [5.309, 10.283, 7.873], [10.81, 1.758, 4.413], [3.699, 9.984, 3.315], [2.313, 0.592, 1.76], [7.806, 3.201, 8.575], [5.932, 8.637, 3.099], [6.663, 5.665, 9.908], [1.761, 3.62, 6.097], [5.175, 10.743, 1.301], [7.167, 2.782, 1.049], [3.47, 5.986, 9.436], [2.146, 10.419, 8.653], [5.95, 5.332, 1.721], [10.663, 6.393, 6.711], [8.103, 0.379, 0.393], [0.313, 9.586, 10.681], [0.992, 4.29, 9.064], [4.923, 4.137, 4.351], [8.959, 5.867, 8.518], [3.891, 7.574, 4.576], [8.754, 6.452, 2.474], [6.359, 6.587, 4.252], [9.049, 10.353, 5.273], [2.437, 6.101, 7.078], [10.751, 0.987, 1.511], [4.772, 3.925, 10.045], [2.264, 9.741, 6.049], [2.576, 7.87, 2.207], [8.798, 9.17, 9.235], [8.303, 2.42, 5.93], [8.373, 5.314, 5.957], [9.854, 2.679, 10.397], [3.026, 1.969, 4.138], [1.156, 7.173, 4.313], [10.752, 4.418, 4.519], [3.708, 1.073, 6.483], [9.563, 3.882, 2.213]], "Si": [[5.466, 7.929, 4.568], [2.821, 7.014, 8.32], [1.294, 1.724, 1.263], [9.735, 5.397, 1.666], [1.291, 10.342, 7.161], [5.31, 8.708, 7.566], [9.155, 6.711, 6.235], [8.641, 2.243, 7.485], [1.705, 9.276, 9.911]], "Sn": [[4.909, 5.802, 10.903], [4.009, 0.958, 2.686], [4.069, 9.051, 1.497], [6.16, 1.212, 0.292], [9.961, 0.062, 3.657], [6.897, 7.155, 2.081], [5.967, 3.474, 2.646], [1.147, 2.683, 7.714], [7.85, 7.314, 9.259], [9.804, 4.349, 9.39], [2.368, 8.852, 4.321], [1.379, 3.056, 4.123], [9.092, 2.116, 1.156], [9.176, 3.155, 4.328], [9.241, 9.602, 0.2], [1.177, 5.609, 5.693], [2.167, 5.972, 2.449], [10.339, 7.862, 3.334], [4.595, 2.385, 5.393], [2.705, 3.861, 10.119], [4.007, 0.699, 8.365], [9.069, 9.834, 7.192], [6.472, 4.978, 5.48], [6.093, 4.241, 8.48]]}}, "run_times": ["melt and quench on the learned potential PET-MAD-S 1.6 (with VASP's single points, to correct its pressure), 6 runs (99 to 102 atoms): 3,102 to 4,293 s each on 16 vCPUs (AMD EPYC, Intel Xeon).", "r²SCAN+rVV10 relaxation in VASP, 6 runs (99 to 102 atoms): 402 to 631 s each on 16 vCPUs (AMD EPYC, Intel Xeon).", "r²SCAN response to a field in VASP, 4 runs (99 to 102 atoms): 1,864 to 3,218 s each on 16 vCPUs (AMD EPYC).", "r²SCAN response to a field in VASP (again, by damped steps, as the Born charges had missed their sum rule) (99 atoms): 6,279 s on 16 vCPUs (AMD EPYC).", "r²SCAN+rVV10 force constants in VASP, 4 runs (99 to 102 atoms): 574 to 1,350 s each on 16 vCPUs (AMD EPYC).", "r²SCAN+rVV10 elastic constants in VASP, 6 runs (99 to 102 atoms): 1,181 to 1,705 s each on 16 vCPUs (AMD EPYC, Intel Xeon).", "HSE06 levels in VASP, 4 runs (99 to 102 atoms): 182 to 287 s each on 16 vCPUs (AMD EPYC, Intel Xeon).", "r²SCAN optical spectrum in VASP, 4 runs (99 to 102 atoms): 1,129 to 2,679 s each on 16 vCPUs (AMD EPYC, Intel Xeon)."]}